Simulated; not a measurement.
{"material": "amorphous Ba₀.₅Zn₀.₅O₀.₇₃N₀.₁₈ on GaN", "family": "amorphous insulators on GaN and silicon carbide", "design": {"channel": "GaN", "host": "Ba", "guest": "Zn", "share": 0.5, "nitrogen": 0.2}, "what": "one periodic stack of amorphous Ba₀.₅Zn₀.₅O₀.₇₃N₀.₁₈ and GaN(0001), with two interfaces", "formula": "Ba30Ga120Zn30H18N132O51", "method": "Quenched from the melt with the learned potential PET-MAD, and partly relaxed in r²SCAN with the channel's inner planes held. The barriers use this stack's line-up, HSE06 edges for the channel, and dielectric-dependent PBE0 edges for the vibrating glass. The channel is two mirrored halves, whose backs are capped with hydrogen and face each other across a gap.", "check_against_measurements": {"summary": "Barriers for holes were compared with 18 photoemission values from three groups, mostly of simple oxides on GaN. A change of insulator within one group's values was 0.63 eV off, against 1.03 eV for predicting no change, but among the metal oxides alone it was hardly better than predicting no change. Barriers for electrons failed the same check (1.6 eV off, no better than no change), and oxynitrides, the interface's own dipole and the other properties are unchecked.", "properties": {"barrier for holes": {"bar": "missed, with an error in a change of 0.63 eV, where 0.5 was allowed and predicting no change gives 1.03", "least_change_taken_as_resolved": "0.65 eV"}}, "failed": {"barrier for electrons": "an error in a change of 1.63 eV, against a bar of 0.50 and 1.60 for predicting no change"}}, "known_limit": "Against 12 measured cases on GaN and SiC, ten of this method's conduction edges were within about 0.8 eV, as often high as low. MgO's was about 3 eV too low, and that of an oxide of Al and Ti 1.5 eV too high. So a change in the barrier for electrons between insulators was no better than predicting none.", "caveats": ["By our own rule, a cell is partly crystallised if its cations' strongest Bragg peak is over half a perfect crystal's. Glassy ones have 0.15 to 0.4 of it, and some lie between.", "The hybrid's gaps of these glasses can miss those of real films by about 2 eV either way. Silica's is 9.9 eV against a measured 8.9 (Afanas'ev and Stesmans, 2000), and MgO's barriers on GaN are 2.3 eV for holes and 0.1 for electrons, against a measured 1.2 and 2.8 (Supardan and colleagues, 2019)."], "against_photoemission": "This very pair wasn't compared. In the check's ZnO on GaN, the barrier for holes is 0.71 eV below one group's measured value. Nitrogen moves the valence edge, and this design may miss by another amount.", "quench_ps": 13.8, "partly_crystallised": false, "strongest_bragg_peak_of_the_cations": 0.161, "barriers_ev": {"electrons": 0.1, "holes": -0.102}, "r2scan_gap_at_one_k_point_ev": 1.323, "largest_force_left_ev_angstrom": 0.284, "structure_from_learned_potential": {"lattice_angstrom": [[9.567, 5.524, 0.0], [-9.567, 5.524, 0.0], [0.0, 0.0, 54.101]], "sites_fractional": [["Ga", 0.007, 0.504, 0.5182], ["Ga", 0.1757, 0.836, 0.5237], ["Ga", 0.9852, 0.9884, 0.5192], ["Ga", 0.1661, 0.3346, 0.5198], ["Ga", 0.3535, 0.6679, 0.5166], ["Ga", 0.3232, 0.1617, 0.5202], ["Ga", 0.4984, 0.5197, 0.5177], ["Ga", 0.6455, 0.8143, 0.5168], ["Ga", 0.5045, 0.0064, 0.5199], ["Ga", 0.6629, 0.3473, 0.5216], ["Ga", 0.8403, 0.6716, 0.5098], ["Ga", 0.831, 0.1696, 0.5192], ["N", 0.1787, 0.6719, 0.5085], ["N", 0.3348, 0.0026, 0.508], ["N", 0.1552, 0.1606, 0.5083], ["N", 0.3255, 0.4927, 0.5042], ["N", 0.5002, 0.844, 0.5045], ["N", 0.4918, 0.3397, 0.509], ["N", 0.6727, 0.6668, 0.504], ["N", 0.8192, 0.9929, 0.5077], ["N", 0.6672, 0.1795, 0.5083], ["N", 0.8359, 0.501, 0.5067], ["N", 0.0106, 0.8353, 0.5062], ["N", 0.9994, 0.333, 0.5069], ["Ga", 0.169, 0.6688, 0.4717], ["Ga", 0.3335, 0.9998, 0.4717], ["Ga", 0.1658, 0.1667, 0.4716], ["Ga", 0.3314, 0.4984, 0.4694], ["Ga", 0.4997, 0.8355, 0.4695], ["Ga", 0.4984, 0.3336, 0.4718], ["Ga", 0.6655, 0.6665, 0.4684], ["Ga", 0.8315, 0.9996, 0.4712], ["Ga", 0.6663, 0.168, 0.4717], ["Ga", 0.8331, 0.4966, 0.47], ["Ga", 0.0052, 0.8369, 0.47], ["Ga", 0.0006, 0.333, 0.4709], ["N", 0.0, 0.5, 0.4588], ["N", 0.1667, 0.8333, 0.4588], ["N", 0.0, 0.0, 0.4588], ["N", 0.1667, 0.3333, 0.4588], ["N", 0.3333, 0.6667, 0.4588], ["N", 0.3333, 0.1667, 0.4588], ["N", 0.5, 0.5, 0.4588], ["N", 0.6667, 0.8333, 0.4588], ["N", 0.5, 0.0, 0.4588], ["N", 0.6667, 0.3333, 0.4588], ["N", 0.8333, 0.6667, 0.4588], ["N", 0.8333, 0.1667, 0.4588], ["Ga", 0.0, 0.5, 0.4226], ["Ga", 0.1667, 0.8333, 0.4226], ["Ga", 0.0, 0.0, 0.4226], ["Ga", 0.1667, 0.3333, 0.4226], ["Ga", 0.3333, 0.6667, 0.4226], ["Ga", 0.3333, 0.1667, 0.4226], ["Ga", 0.5, 0.5, 0.4226], ["Ga", 0.6667, 0.8333, 0.4226], ["Ga", 0.5, 0.0, 0.4226], ["Ga", 0.6667, 0.3333, 0.4226], ["Ga", 0.8333, 0.6667, 0.4226], ["Ga", 0.8333, 0.1667, 0.4226], ["N", 0.1667, 0.6667, 0.4108], ["N", 0.3333, 1.0, 0.4108], ["N", 0.1667, 0.1667, 0.4108], ["N", 0.3333, 0.5, 0.4108], ["N", 0.5, 0.8333, 0.4108], ["N", 0.5, 0.3333, 0.4108], ["N", 0.6667, 0.6667, 0.4108], ["N", 0.8333, 1.0, 0.4108], ["N", 0.6667, 0.1667, 0.4108], ["N", 0.8333, 0.5, 0.4108], ["N", 0.0, 0.8333, 0.4108], ["N", 1.0, 0.3333, 0.4108], ["Ga", 0.1667, 0.6667, 0.3746], ["Ga", 0.3333, 1.0, 0.3746], ["Ga", 0.1667, 0.1667, 0.3746], ["Ga", 0.3333, 0.5, 0.3746], ["Ga", 0.5, 0.8333, 0.3746], ["Ga", 0.5, 0.3333, 0.3746], ["Ga", 0.6667, 0.6667, 0.3746], ["Ga", 0.8333, 1.0, 0.3746], ["Ga", 0.6667, 0.1667, 0.3746], ["Ga", 0.8333, 0.5, 0.3746], ["Ga", 0.0, 0.8333, 0.3746], ["Ga", 1.0, 0.3333, 0.3746], ["N", 0.0, 0.5, 0.3628], ["N", 0.1667, 0.8333, 0.3628], ["N", 0.0, 0.0, 0.3628], ["N", 0.1667, 0.3333, 0.3628], ["N", 0.3333, 0.6667, 0.3628], ["N", 0.3333, 0.1667, 0.3628], ["N", 0.5, 0.5, 0.3628], ["N", 0.6667, 0.8333, 0.3628], ["N", 0.5, 0.0, 0.3628], ["N", 0.6667, 0.3333, 0.3628], ["N", 0.8333, 0.6667, 0.3628], ["N", 0.8333, 0.1667, 0.3628], ["Ga", 0.0, 0.5, 0.3266], ["Ga", 0.1667, 0.8333, 0.3266], ["Ga", 0.0, 0.0, 0.3266], ["Ga", 0.1667, 0.3333, 0.3266], ["Ga", 0.3333, 0.6667, 0.3266], ["Ga", 0.3333, 0.1667, 0.3266], ["Ga", 0.5, 0.5, 0.3266], ["Ga", 0.6667, 0.8333, 0.3266], ["Ga", 0.5, 0.0, 0.3266], ["Ga", 0.6667, 0.3333, 0.3266], ["Ga", 0.8333, 0.6667, 0.3266], ["Ga", 0.8333, 0.1667, 0.3266], ["N", 0.1667, 0.6667, 0.3148], ["N", 0.3333, 1.0, 0.3148], ["N", 0.1667, 0.1667, 0.3148], ["N", 0.3333, 0.5, 0.3148], ["N", 0.5, 0.8333, 0.3148], ["N", 0.5, 0.3333, 0.3148], ["N", 0.6667, 0.6667, 0.3148], ["N", 0.8333, 1.0, 0.3148], ["N", 0.6667, 0.1667, 0.3148], ["N", 0.8333, 0.5, 0.3148], ["N", 0.0, 0.8333, 0.3148], ["N", 1.0, 0.3333, 0.3148], ["H", 0.3333, 1.0, 0.2959], ["H", 0.1667, 0.1667, 0.2959], ["H", 0.3333, 0.5, 0.2959], ["H", 0.5, 0.8333, 0.2959], ["H", 0.6667, 0.6667, 0.2959], ["H", 0.6667, 0.1667, 0.2959], ["H", 0.8333, 0.5, 0.2959], ["H", 0.0, 0.8333, 0.2959], ["H", 1.0, 0.3333, 0.2959], ["Ga", 0.0012, 0.5011, 0.9997], ["Ga", 0.1648, 0.8289, 1.0], ["Ga", 0.9861, 0.9869, 0.0027], ["Ga", 0.1627, 0.332, 0.9962], ["Ga", 0.3545, 0.6724, 0.9965], ["Ga", 0.3286, 0.1586, 0.9966], ["Ga", 0.49, 0.49, 0.0096], ["Ga", 0.6823, 0.8371, 0.0002], ["Ga", 0.5026, 0.0054, 0.9998], ["Ga", 0.6722, 0.3457, 0.9991], ["Ga", 0.836, 0.6849, 0.0012], ["Ga", 0.8271, 0.1623, 0.9986], ["N", 0.1773, 0.6659, 0.0098], ["N", 0.3308, 0.9972, 0.0116], ["N", 0.1616, 0.1617, 0.0097], ["N", 0.3265, 0.4969, 0.0118], ["N", 0.5123, 0.8403, 0.0108], ["N", 0.4954, 0.3251, 0.0118], ["N", 0.658, 0.6591, 0.013], ["N", 0.8324, 0.0054, 0.0143], ["N", 0.6685, 0.1764, 0.0111], ["N", 0.8375, 0.5131, 0.011], ["N", 0.0058, 0.8338, 0.0142], ["N", 0.9973, 0.3317, 0.0111], ["Ga", 0.1685, 0.6667, 0.0469], ["Ga", 0.3328, 0.9997, 0.0475], ["Ga", 0.1668, 0.1669, 0.0468], ["Ga", 0.3281, 0.4998, 0.0485], ["Ga", 0.5014, 0.8344, 0.0472], ["Ga", 0.4994, 0.3282, 0.0487], ["Ga", 0.6679, 0.6683, 0.0495], ["Ga", 0.8332, 0.0017, 0.0492], ["Ga", 0.6677, 0.1676, 0.0474], ["Ga", 0.8344, 0.5015, 0.0476], ["Ga", 0.0018, 0.8337, 0.0493], ["Ga", 0.9994, 0.3322, 0.0471], ["N", 0.0, 0.5, 0.0598], ["N", 0.1667, 0.8333, 0.0598], ["N", 0.0, 0.0, 0.0598], ["N", 0.1667, 0.3333, 0.0598], ["N", 0.3333, 0.6667, 0.0598], ["N", 0.3333, 0.1667, 0.0598], ["N", 0.5, 0.5, 0.0598], ["N", 0.6667, 0.8333, 0.0598], ["N", 0.5, 0.0, 0.0598], ["N", 0.6667, 0.3333, 0.0598], ["N", 0.8333, 0.6667, 0.0598], ["N", 0.8333, 0.1667, 0.0598], ["Ga", 0.0, 0.5, 0.096], ["Ga", 0.1667, 0.8333, 0.096], ["Ga", 0.0, 0.0, 0.096], ["Ga", 0.1667, 0.3333, 0.096], ["Ga", 0.3333, 0.6667, 0.096], ["Ga", 0.3333, 0.1667, 0.096], ["Ga", 0.5, 0.5, 0.096], ["Ga", 0.6667, 0.8333, 0.096], ["Ga", 0.5, 0.0, 0.096], ["Ga", 0.6667, 0.3333, 0.096], ["Ga", 0.8333, 0.6667, 0.096], ["Ga", 0.8333, 0.1667, 0.096], ["N", 0.1667, 0.6667, 0.1078], ["N", 0.3333, 1.0, 0.1078], ["N", 0.1667, 0.1667, 0.1078], ["N", 0.3333, 0.5, 0.1078], ["N", 0.5, 0.8333, 0.1078], ["N", 0.5, 0.3333, 0.1078], ["N", 0.6667, 0.6667, 0.1078], ["N", 0.8333, 1.0, 0.1078], ["N", 0.6667, 0.1667, 0.1078], ["N", 0.8333, 0.5, 0.1078], ["N", 0.0, 0.8333, 0.1078], ["N", 1.0, 0.3333, 0.1078], ["Ga", 0.1667, 0.6667, 0.144], ["Ga", 0.3333, 1.0, 0.144], ["Ga", 0.1667, 0.1667, 0.144], ["Ga", 0.3333, 0.5, 0.144], ["Ga", 0.5, 0.8333, 0.144], ["Ga", 0.5, 0.3333, 0.144], ["Ga", 0.6667, 0.6667, 0.144], ["Ga", 0.8333, 1.0, 0.144], ["Ga", 0.6667, 0.1667, 0.144], ["Ga", 0.8333, 0.5, 0.144], ["Ga", 0.0, 0.8333, 0.144], ["Ga", 1.0, 0.3333, 0.144], ["N", 0.0, 0.5, 0.1558], ["N", 0.1667, 0.8333, 0.1558], ["N", 0.0, 0.0, 0.1558], ["N", 0.1667, 0.3333, 0.1558], ["N", 0.3333, 0.6667, 0.1558], ["N", 0.3333, 0.1667, 0.1558], ["N", 0.5, 0.5, 0.1558], ["N", 0.6667, 0.8333, 0.1558], ["N", 0.5, 0.0, 0.1558], ["N", 0.6667, 0.3333, 0.1558], ["N", 0.8333, 0.6667, 0.1558], ["N", 0.8333, 0.1667, 0.1558], ["Ga", 0.0, 0.5, 0.192], ["Ga", 0.1667, 0.8333, 0.192], ["Ga", 0.0, 0.0, 0.192], ["Ga", 0.1667, 0.3333, 0.192], ["Ga", 0.3333, 0.6667, 0.192], ["Ga", 0.3333, 0.1667, 0.192], ["Ga", 0.5, 0.5, 0.192], ["Ga", 0.6667, 0.8333, 0.192], ["Ga", 0.5, 0.0, 0.192], ["Ga", 0.6667, 0.3333, 0.192], ["Ga", 0.8333, 0.6667, 0.192], ["Ga", 0.8333, 0.1667, 0.192], ["N", 0.1667, 0.6667, 0.2039], ["N", 0.3333, 1.0, 0.2039], ["N", 0.1667, 0.1667, 0.2039], ["N", 0.3333, 0.5, 0.2039], ["N", 0.5, 0.8333, 0.2039], ["N", 0.5, 0.3333, 0.2039], ["N", 0.6667, 0.6667, 0.2039], ["N", 0.8333, 1.0, 0.2039], ["N", 0.6667, 0.1667, 0.2039], ["N", 0.8333, 0.5, 0.2039], ["N", 0.0, 0.8333, 0.2039], ["N", 1.0, 0.3333, 0.2039], ["H", 0.3333, 1.0, 0.2227], ["H", 0.1667, 0.1667, 0.2227], ["H", 0.3333, 0.5, 0.2227], ["H", 0.5, 0.8333, 0.2227], ["H", 0.6667, 0.6667, 0.2227], ["H", 0.6667, 0.1667, 0.2227], ["H", 0.8333, 0.5, 0.2227], ["H", 0.0, 0.8333, 0.2227], ["H", 1.0, 0.3333, 0.2227], ["O", 0.0241, 0.9733, 0.6013], ["Zn", 0.8291, 0.0249, 0.8098], ["Ba", 0.9982, 0.3759, 0.8592], ["Ba", 0.8312, 0.131, 0.753], ["O", 0.0298, 0.01, 0.9353], ["O", 0.2097, 0.0288, 0.6777], ["O", 0.45, 0.6254, 0.8271], ["O", 0.9608, 0.929, 0.7991], ["Zn", 0.6345, 0.415, 0.7889], ["Ba", 0.1182, 0.4904, 0.732], ["Zn", 0.3959, 0.4603, 0.6285], ["O", 0.1421, 0.5514, 0.7775], ["Zn", 0.438, 0.4948, 0.7153], ["O", 0.3136, 0.5627, 0.6164], ["Zn", 0.7223, 0.4776, 0.6347], ["Ba", 0.1911, 0.6268, 0.9375], ["N", 0.829, 0.8318, 0.9762], ["O", 0.9832, 0.3904, 0.5986], ["Zn", 0.2269, 0.2515, 0.7652], ["O", 0.5578, 0.7847, 0.6561], ["Ba", 0.5961, 0.5825, 0.9512], ["N", 0.917, 0.4667, 0.9106], ["Ba", 0.5992, 0.8548, 0.7022], ["Zn", 0.2945, 0.9673, 0.951], ["O", 0.4224, 0.6837, 0.9646], ["O", 0.9292, 0.9149, 0.5504], ["Zn", 0.3852, 0.0824, 0.7901], ["O", 0.0876, 0.6451, 0.8437], ["O", 0.0929, 0.2603, 0.7443], ["O", 0.8485, 0.1768, 0.5533], ["Zn", 0.3069, 0.4451, 0.8301], ["O", 0.3955, 0.4753, 0.679], ["O", 0.0392, 0.3248, 0.6627], ["Ba", 0.0464, 0.5417, 0.6383], ["O", 0.589, 0.5441, 0.6334], ["Zn", 0.6994, 0.0271, 0.8647], ["O", 0.7509, 0.022, 0.6136], ["Ba", 0.2178, 0.9957, 0.6277], ["Ba", 0.0169, 0.202, 0.6175], ["Zn", 0.9687, 0.8186, 0.9498], ["Ba", 0.9539, 0.9832, 0.8874], ["O", 0.5228, 0.9998, 0.5538], ["Ba", 0.3669, 0.8047, 0.8369], ["O", 0.8206, 0.065, 0.7086], ["Zn", 0.5287, 0.2112, 0.9508], ["O", 0.6804, 0.3076, 0.6479], ["Ba", 0.0488, 0.6921, 0.7986], ["N", 0.5782, 0.2279, 0.7912], ["Ba", 0.3802, 0.0613, 0.8902], ["O", 0.1785, 0.3135, 0.8508], ["O", 0.3983, 0.6207, 0.7298], ["O", 0.8289, 0.1522, 0.8889], ["Ba", 0.6935, 0.2333, 0.5832], ["O", 0.8804, 0.6271, 0.6205], ["O", 0.5185, 0.0536, 0.6948], ["Ba", 0.5803, 0.9543, 0.9319], ["Ba", 0.2595, 0.6424, 0.5741], ["Ba", 0.7267, 0.9317, 0.5706], ["N", 0.7103, 0.5988, 0.7844], ["Ba", 0.0209, 0.0247, 0.7081], ["Zn", 0.0092, 0.3466, 0.5651], ["Ba", 0.1618, 0.103, 0.8251], ["Zn", 0.584, 0.6216, 0.6676], ["O", 0.2512, 0.3622, 0.7952], ["N", 0.8111, 0.1248, 0.9635], ["O", 0.5954, 0.1884, 0.9194], ["O", 0.6686, 0.3927, 0.9656], ["Ba", 0.8154, 0.2723, 0.6884], ["Ba", 0.9058, 0.642, 0.573], ["Ba", 0.449, 0.6341, 0.778], ["N", 0.2703, 0.1046, 0.7644], ["O", 0.8085, 0.3444, 0.7337], ["Ba", 0.5706, 0.0355, 0.6389], ["O", 0.5138, 0.966, 0.8694], ["Zn", 0.3871, 0.7095, 0.6398], ["O", 0.6604, 0.3988, 0.5543], ["Zn", 0.8706, 0.5979, 0.8981], ["O", 0.8287, 0.6565, 0.9321], ["Zn", 0.1923, 0.1941, 0.951], ["O", 0.692, 0.8903, 0.7853], ["N", 0.7668, 0.7327, 0.6828], ["O", 0.8628, 0.7104, 0.8734], ["Zn", 0.7824, 0.2744, 0.9071], ["O", 0.4889, 0.0217, 0.9667], ["N", 0.335, 0.157, 0.9611], ["Zn", 0.8832, 0.6641, 0.6805], ["Zn", 0.2181, 0.3648, 0.665], ["Zn", 0.0758, 0.3725, 0.7927], ["O", 0.3013, 0.1432, 0.5545], ["Zn", 0.7378, 0.2342, 0.8018], ["O", 0.9273, 0.8495, 0.7472], ["Ba", 0.7808, 0.5699, 0.7341], ["O", 0.1907, 0.3733, 0.5538], ["N", 0.5001, 0.6666, 0.5417], ["Ba", 0.708, 0.706, 0.8337], ["Zn", 0.0507, 0.7716, 0.8598], ["O", 0.1449, 0.9651, 0.8651], ["O", 0.0017, 0.6039, 0.6879], ["Zn", 0.9757, 0.2997, 0.9565], ["O", 0.4405, 0.0792, 0.6019], ["Ba", 0.7967, 0.8181, 0.6314], ["Ba", 0.419, 0.375, 0.5725], ["Zn", 0.1025, 0.9721, 0.5688], ["Zn", 0.8936, 0.0176, 0.9556], ["O", 0.3187, 0.8804, 0.9222], ["Ba", 0.4498, 0.2598, 0.6735], ["O", 0.7975, 0.9623, 0.8448], ["O", 0.1245, 0.8104, 0.9661], ["Zn", 0.0794, 0.9718, 0.7677], ["O", 0.0104, 0.5128, 0.5519], ["N", 0.9008, 0.2323, 0.8067], ["O", 0.275, 0.2724, 0.6375], ["O", 0.9783, 0.4771, 0.9659], ["N", 0.1642, 0.3415, 0.961], ["O", 0.2823, 0.7997, 0.6447], ["Ba", 0.5197, 0.1855, 0.7367], ["Zn", 0.7998, 0.7976, 0.7767], ["Ba", 0.2593, 0.8506, 0.6898], ["Zn", 0.3601, 0.9974, 0.5698], ["Zn", 0.8391, 0.4797, 0.9435], ["O", 0.2739, 0.9199, 0.8082], ["O", 0.5292, 0.3937, 0.7182], ["N", 0.1746, 0.8394, 0.5594]]}, "structure_after_r2scan": {"lattice_angstrom": [[9.567, 5.524, 0.0], [-9.567, 5.524, 0.0], [0.0, 0.0, 54.101]], "sites_fractional": [["Ga", 0.0068, 0.5011, 0.5188], ["Ga", 0.1754, 0.8336, 0.5235], ["Ga", 0.9866, 0.9879, 0.5192], ["Ga", 0.1664, 0.3333, 0.5196], ["Ga", 0.3536, 0.6668, 0.5169], ["Ga", 0.3237, 0.1597, 0.5205], ["Ga", 0.499, 0.519, 0.518], ["Ga", 0.6461, 0.8134, 0.517], ["Ga", 0.5043, 0.0043, 0.5199], ["Ga", 0.6628, 0.345, 0.5217], ["Ga", 0.8407, 0.6712, 0.5104], ["Ga", 0.8304, 0.1667, 0.5192], ["N", 0.178, 0.6692, 0.5085], ["N", 0.3349, 0.001, 0.5079], ["N", 0.1564, 0.1598, 0.5082], ["N", 0.3263, 0.4922, 0.5043], ["N", 0.5005, 0.8421, 0.5045], ["N", 0.4921, 0.3385, 0.5092], ["N", 0.6729, 0.6656, 0.5041], ["N", 0.8201, 0.9916, 0.5077], ["N", 0.6671, 0.1779, 0.5083], ["N", 0.8365, 0.5003, 0.5071], ["N", 0.011, 0.8345, 0.5062], ["N", 0.9991, 0.331, 0.5069], ["Ga", 0.1691, 0.6685, 0.4718], ["Ga", 0.3335, 0.9997, 0.4718], ["Ga", 0.1658, 0.1665, 0.4717], ["Ga", 0.3315, 0.4984, 0.4695], ["Ga", 0.4997, 0.8353, 0.4695], ["Ga", 0.4982, 0.3335, 0.472], ["Ga", 0.6658, 0.6665, 0.4686], ["Ga", 0.8314, 0.9993, 0.4713], ["Ga", 0.6663, 0.168, 0.4718], ["Ga", 0.8332, 0.4968, 0.4703], ["Ga", 0.005, 0.8366, 0.4701], ["Ga", 0.0005, 0.3328, 0.471], ["N", 0.0, 0.5, 0.4588], ["N", 0.1667, 0.8333, 0.4588], ["N", 0.0, 0.0, 0.4588], ["N", 0.1667, 0.3333, 0.4588], ["N", 0.3333, 0.6667, 0.4588], ["N", 0.3333, 0.1667, 0.4588], ["N", 0.5, 0.5, 0.4588], ["N", 0.6667, 0.8333, 0.4588], ["N", 0.5, 0.0, 0.4588], ["N", 0.6667, 0.3333, 0.4588], ["N", 0.8333, 0.6667, 0.4588], ["N", 0.8333, 0.1667, 0.4588], ["Ga", 0.0, 0.5, 0.4226], ["Ga", 0.1667, 0.8333, 0.4226], ["Ga", 0.0, 0.0, 0.4226], ["Ga", 0.1667, 0.3333, 0.4226], ["Ga", 0.3333, 0.6667, 0.4226], ["Ga", 0.3333, 0.1667, 0.4226], ["Ga", 0.5, 0.5, 0.4226], ["Ga", 0.6667, 0.8333, 0.4226], ["Ga", 0.5, 0.0, 0.4226], ["Ga", 0.6667, 0.3333, 0.4226], ["Ga", 0.8333, 0.6667, 0.4226], ["Ga", 0.8333, 0.1667, 0.4226], ["N", 0.1667, 0.6667, 0.4108], ["N", 0.3333, 1.0, 0.4108], ["N", 0.1667, 0.1667, 0.4108], ["N", 0.3333, 0.5, 0.4108], ["N", 0.5, 0.8333, 0.4108], ["N", 0.5, 0.3333, 0.4108], ["N", 0.6667, 0.6667, 0.4108], ["N", 0.8333, 1.0, 0.4108], ["N", 0.6667, 0.1667, 0.4108], ["N", 0.8333, 0.5, 0.4108], ["N", 0.0, 0.8333, 0.4108], ["N", 1.0, 0.3333, 0.4108], ["Ga", 0.1667, 0.6667, 0.3746], ["Ga", 0.3333, 1.0, 0.3746], ["Ga", 0.1667, 0.1667, 0.3746], ["Ga", 0.3333, 0.5, 0.3746], ["Ga", 0.5, 0.8333, 0.3746], ["Ga", 0.5, 0.3333, 0.3746], ["Ga", 0.6667, 0.6667, 0.3746], ["Ga", 0.8333, 1.0, 0.3746], ["Ga", 0.6667, 0.1667, 0.3746], ["Ga", 0.8333, 0.5, 0.3746], ["Ga", 0.0, 0.8333, 0.3746], ["Ga", 1.0, 0.3333, 0.3746], ["N", 0.0, 0.5, 0.3628], ["N", 0.1667, 0.8333, 0.3628], ["N", 0.0, 0.0, 0.3628], ["N", 0.1667, 0.3333, 0.3628], ["N", 0.3333, 0.6667, 0.3628], ["N", 0.3333, 0.1667, 0.3628], ["N", 0.5, 0.5, 0.3628], ["N", 0.6667, 0.8333, 0.3628], ["N", 0.5, 0.0, 0.3628], ["N", 0.6667, 0.3333, 0.3628], ["N", 0.8333, 0.6667, 0.3628], ["N", 0.8333, 0.1667, 0.3628], ["Ga", 0.0, 0.5, 0.3266], ["Ga", 0.1667, 0.8333, 0.3266], ["Ga", 0.0, 0.0, 0.3266], ["Ga", 0.1667, 0.3333, 0.3266], ["Ga", 0.3333, 0.6667, 0.3266], ["Ga", 0.3333, 0.1667, 0.3266], ["Ga", 0.5, 0.5, 0.3266], ["Ga", 0.6667, 0.8333, 0.3266], ["Ga", 0.5, 0.0, 0.3266], ["Ga", 0.6667, 0.3333, 0.3266], ["Ga", 0.8333, 0.6667, 0.3266], ["Ga", 0.8333, 0.1667, 0.3266], ["N", 0.1667, 0.6667, 0.3148], ["N", 0.3333, 1.0, 0.3148], ["N", 0.1667, 0.1667, 0.3148], ["N", 0.3333, 0.5, 0.3148], ["N", 0.5, 0.8333, 0.3148], ["N", 0.5, 0.3333, 0.3148], ["N", 0.6667, 0.6667, 0.3148], ["N", 0.8333, 1.0, 0.3148], ["N", 0.6667, 0.1667, 0.3148], ["N", 0.8333, 0.5, 0.3148], ["N", 0.0, 0.8333, 0.3148], ["N", 1.0, 0.3333, 0.3148], ["H", 0.3333, 1.0, 0.2959], ["H", 0.1667, 0.1667, 0.2959], ["H", 0.3333, 0.5, 0.2959], ["H", 0.5, 0.8333, 0.2959], ["H", 0.6667, 0.6667, 0.2959], ["H", 0.6667, 0.1667, 0.2959], ["H", 0.8333, 0.5, 0.2959], ["H", 0.0, 0.8333, 0.2959], ["H", 1.0, 0.3333, 0.2959], ["Ga", 0.0013, 0.5005, 0.9999], ["Ga", 0.1653, 0.8286, 0.9999], ["Ga", 0.9865, 0.9864, 0.0023], ["Ga", 0.1621, 0.3315, 0.996], ["Ga", 0.3554, 0.6718, 0.9966], ["Ga", 0.3295, 0.1586, 0.9966], ["Ga", 0.4908, 0.4902, 0.0096], ["Ga", 0.6821, 0.8358, 0.0], ["Ga", 0.5023, 0.0041, 0.9994], ["Ga", 0.6724, 0.3445, 0.9992], ["Ga", 0.8363, 0.6843, 0.0012], ["Ga", 0.8275, 0.1614, 0.9982], ["N", 0.178, 0.6659, 0.0098], ["N", 0.3313, 0.9969, 0.0116], ["N", 0.1622, 0.1616, 0.0096], ["N", 0.3269, 0.4962, 0.0118], ["N", 0.5126, 0.8398, 0.0108], ["N", 0.4961, 0.3253, 0.0119], ["N", 0.6589, 0.6591, 0.0132], ["N", 0.8326, 0.0042, 0.0141], ["N", 0.6685, 0.1751, 0.011], ["N", 0.8374, 0.5124, 0.0112], ["N", 0.0063, 0.8336, 0.0142], ["N", 0.9973, 0.3308, 0.0111], ["Ga", 0.1687, 0.6668, 0.0468], ["Ga", 0.3328, 0.9996, 0.0473], ["Ga", 0.1666, 0.1667, 0.0466], ["Ga", 0.3278, 0.4997, 0.0483], ["Ga", 0.5015, 0.8345, 0.0471], ["Ga", 0.4994, 0.3281, 0.0486], ["Ga", 0.668, 0.6683, 0.0494], ["Ga", 0.8332, 0.0017, 0.049], ["Ga", 0.6676, 0.1674, 0.0472], ["Ga", 0.8343, 0.5017, 0.0476], ["Ga", 0.0019, 0.8339, 0.0492], ["Ga", 0.9993, 0.3318, 0.047], ["N", 0.0, 0.5, 0.0598], ["N", 0.1667, 0.8333, 0.0598], ["N", 0.0, 0.0, 0.0598], ["N", 0.1667, 0.3333, 0.0598], ["N", 0.3333, 0.6667, 0.0598], ["N", 0.3333, 0.1667, 0.0598], ["N", 0.5, 0.5, 0.0598], ["N", 0.6667, 0.8333, 0.0598], ["N", 0.5, 0.0, 0.0598], ["N", 0.6667, 0.3333, 0.0598], ["N", 0.8333, 0.6667, 0.0598], ["N", 0.8333, 0.1667, 0.0598], ["Ga", 0.0, 0.5, 0.096], ["Ga", 0.1667, 0.8333, 0.096], ["Ga", 0.0, 0.0, 0.096], ["Ga", 0.1667, 0.3333, 0.096], ["Ga", 0.3333, 0.6667, 0.096], ["Ga", 0.3333, 0.1667, 0.096], ["Ga", 0.5, 0.5, 0.096], ["Ga", 0.6667, 0.8333, 0.096], ["Ga", 0.5, 0.0, 0.096], ["Ga", 0.6667, 0.3333, 0.096], ["Ga", 0.8333, 0.6667, 0.096], ["Ga", 0.8333, 0.1667, 0.096], ["N", 0.1667, 0.6667, 0.1078], ["N", 0.3333, 1.0, 0.1078], ["N", 0.1667, 0.1667, 0.1078], ["N", 0.3333, 0.5, 0.1078], ["N", 0.5, 0.8333, 0.1078], ["N", 0.5, 0.3333, 0.1078], ["N", 0.6667, 0.6667, 0.1078], ["N", 0.8333, 1.0, 0.1078], ["N", 0.6667, 0.1667, 0.1078], ["N", 0.8333, 0.5, 0.1078], ["N", 0.0, 0.8333, 0.1078], ["N", 1.0, 0.3333, 0.1078], ["Ga", 0.1667, 0.6667, 0.144], ["Ga", 0.3333, 1.0, 0.144], ["Ga", 0.1667, 0.1667, 0.144], ["Ga", 0.3333, 0.5, 0.144], ["Ga", 0.5, 0.8333, 0.144], ["Ga", 0.5, 0.3333, 0.144], ["Ga", 0.6667, 0.6667, 0.144], ["Ga", 0.8333, 1.0, 0.144], ["Ga", 0.6667, 0.1667, 0.144], ["Ga", 0.8333, 0.5, 0.144], ["Ga", 0.0, 0.8333, 0.144], ["Ga", 1.0, 0.3333, 0.144], ["N", 0.0, 0.5, 0.1558], ["N", 0.1667, 0.8333, 0.1558], ["N", 0.0, 0.0, 0.1558], ["N", 0.1667, 0.3333, 0.1558], ["N", 0.3333, 0.6667, 0.1558], ["N", 0.3333, 0.1667, 0.1558], ["N", 0.5, 0.5, 0.1558], ["N", 0.6667, 0.8333, 0.1558], ["N", 0.5, 0.0, 0.1558], ["N", 0.6667, 0.3333, 0.1558], ["N", 0.8333, 0.6667, 0.1558], ["N", 0.8333, 0.1667, 0.1558], ["Ga", 0.0, 0.5, 0.192], ["Ga", 0.1667, 0.8333, 0.192], ["Ga", 0.0, 0.0, 0.192], ["Ga", 0.1667, 0.3333, 0.192], ["Ga", 0.3333, 0.6667, 0.192], ["Ga", 0.3333, 0.1667, 0.192], ["Ga", 0.5, 0.5, 0.192], ["Ga", 0.6667, 0.8333, 0.192], ["Ga", 0.5, 0.0, 0.192], ["Ga", 0.6667, 0.3333, 0.192], ["Ga", 0.8333, 0.6667, 0.192], ["Ga", 0.8333, 0.1667, 0.192], ["N", 0.1667, 0.6667, 0.2039], ["N", 0.3333, 1.0, 0.2039], ["N", 0.1667, 0.1667, 0.2039], ["N", 0.3333, 0.5, 0.2039], ["N", 0.5, 0.8333, 0.2039], ["N", 0.5, 0.3333, 0.2039], ["N", 0.6667, 0.6667, 0.2039], ["N", 0.8333, 1.0, 0.2039], ["N", 0.6667, 0.1667, 0.2039], ["N", 0.8333, 0.5, 0.2039], ["N", 0.0, 0.8333, 0.2039], ["N", 1.0, 0.3333, 0.2039], ["H", 0.3333, 1.0, 0.2227], ["H", 0.1667, 0.1667, 0.2227], ["H", 0.3333, 0.5, 0.2227], ["H", 0.5, 0.8333, 0.2227], ["H", 0.6667, 0.6667, 0.2227], ["H", 0.6667, 0.1667, 0.2227], ["H", 0.8333, 0.5, 0.2227], ["H", 0.0, 0.8333, 0.2227], ["H", 1.0, 0.3333, 0.2227], ["O", 0.0162, 0.9481, 0.6015], ["Zn", 0.8358, 0.0011, 0.8114], ["Ba", 0.0027, 0.3498, 0.8595], ["Ba", 0.8366, 0.1019, 0.7547], ["O", 0.0314, 0.0057, 0.9359], ["O", 0.1998, 0.9897, 0.6775], ["O", 0.4601, 0.6031, 0.8305], ["O", 0.9698, 0.8874, 0.8016], ["Zn", 0.6405, 0.3899, 0.7919], ["Ba", 0.1283, 0.4696, 0.7345], ["Zn", 0.3876, 0.4279, 0.63], ["O", 0.156, 0.5306, 0.7798], ["Zn", 0.4446, 0.4651, 0.7178], ["O", 0.3174, 0.5353, 0.6148], ["Zn", 0.7138, 0.4484, 0.636], ["Ba", 0.1892, 0.628, 0.9381], ["N", 0.829, 0.8294, 0.9763], ["O", 0.9744, 0.3655, 0.5992], ["Zn", 0.2405, 0.226, 0.7692], ["O", 0.5471, 0.7514, 0.6575], ["Ba", 0.5892, 0.5733, 0.9509], ["N", 0.9235, 0.4573, 0.9123], ["Ba", 0.591, 0.8262, 0.7035], ["Zn", 0.2919, 0.9685, 0.9504], ["O", 0.4257, 0.6813, 0.9649], ["O", 0.9304, 0.9139, 0.5502], ["Zn", 0.4002, 0.0584, 0.7945], ["O", 0.0966, 0.6225, 0.8469], ["O", 0.1022, 0.2533, 0.7529], ["O", 0.8442, 0.1685, 0.5532], ["Zn", 0.3184, 0.4215, 0.8338], ["O", 0.3892, 0.4406, 0.6815], ["O", 0.0348, 0.2981, 0.663], ["Ba", 0.0369, 0.5134, 0.6388], ["O", 0.5819, 0.5162, 0.6342], ["Zn", 0.7061, 0.0031, 0.8672], ["O", 0.7464, 0.9952, 0.6152], ["Ba", 0.214, 0.9722, 0.6277], ["Ba", 0.0121, 0.1781, 0.6181], ["Zn", 0.9645, 0.8114, 0.95], ["Ba", 0.9667, 0.9713, 0.8886], ["O", 0.5219, 0.9946, 0.5535], ["Ba", 0.3745, 0.7738, 0.8425], ["O", 0.8198, 0.0329, 0.7101], ["Zn", 0.5299, 0.2062, 0.9507], ["O", 0.6758, 0.2811, 0.6502], ["Ba", 0.0704, 0.6776, 0.8014], ["N", 0.594, 0.2053, 0.7942], ["Ba", 0.3938, 0.0574, 0.8888], ["O", 0.19, 0.2891, 0.8548], ["O", 0.4058, 0.5933, 0.7319], ["O", 0.8358, 0.1408, 0.8901], ["Ba", 0.6901, 0.2245, 0.5836], ["O", 0.8694, 0.5961, 0.6203], ["O", 0.511, 0.0215, 0.6958], ["Ba", 0.5778, 0.9463, 0.9311], ["Ba", 0.2597, 0.6334, 0.5746], ["Ba", 0.7269, 0.9226, 0.5714], ["N", 0.6975, 0.5691, 0.7853], ["Ba", 0.9937, 0.9558, 0.7065], ["Zn", 0.0073, 0.3348, 0.5657], ["Ba", 0.1654, 0.0815, 0.8264], ["Zn", 0.5757, 0.5895, 0.6691], ["O", 0.2673, 0.3387, 0.7993], ["N", 0.8123, 0.1234, 0.9633], ["O", 0.5999, 0.1856, 0.9194], ["O", 0.6672, 0.3889, 0.9658], ["Ba", 0.8139, 0.2446, 0.69], ["Ba", 0.9018, 0.6296, 0.5737], ["Ba", 0.4577, 0.6054, 0.7806], ["N", 0.2836, 0.0791, 0.7688], ["O", 0.8079, 0.3103, 0.7357], ["Ba", 0.5654, 0.0097, 0.6397], ["O", 0.523, 0.9323, 0.8765], ["Zn", 0.3831, 0.6788, 0.639], ["O", 0.6602, 0.3941, 0.5546], ["Zn", 0.8752, 0.5846, 0.8988], ["O", 0.8259, 0.6494, 0.9318], ["Zn", 0.1922, 0.1929, 0.9511], ["O", 0.708, 0.8696, 0.7864], ["N", 0.7632, 0.7039, 0.6835], ["O", 0.871, 0.6972, 0.8738], ["Zn", 0.7895, 0.2645, 0.908], ["O", 0.4856, 0.016, 0.9664], ["N", 0.3376, 0.1588, 0.9611], ["Zn", 0.8703, 0.6238, 0.6818], ["Zn", 0.2117, 0.3323, 0.6669], ["Zn", 0.0893, 0.344, 0.7923], ["O", 0.3024, 0.1385, 0.5547], ["Zn", 0.7558, 0.2143, 0.8043], ["O", 0.9414, 0.8166, 0.7491], ["Ba", 0.7829, 0.5325, 0.7372], ["O", 0.1919, 0.3699, 0.5536], ["N", 0.5011, 0.6651, 0.542], ["Ba", 0.7216, 0.6877, 0.8347], ["Zn", 0.0613, 0.7536, 0.862], ["O", 0.1552, 0.9478, 0.8662], ["O", 0.9932, 0.568, 0.6889], ["Zn", 0.9751, 0.3013, 0.9554], ["O", 0.4398, 0.0599, 0.6025], ["Ba", 0.789, 0.7894, 0.6322], ["Ba", 0.4154, 0.3707, 0.5727], ["Zn", 0.0992, 0.9593, 0.5691], ["Zn", 0.8939, 0.0147, 0.9557], ["O", 0.315, 0.881, 0.9217], ["Ba", 0.4424, 0.2242, 0.6757], ["O", 0.8054, 0.9438, 0.8466], ["O", 0.1246, 0.8097, 0.9662], ["Zn", 0.0915, 0.9439, 0.7694], ["O", 0.0108, 0.5038, 0.5525], ["N", 0.9175, 0.2091, 0.8093], ["O", 0.2664, 0.2414, 0.6391], ["O", 0.9791, 0.4779, 0.9664], ["N", 0.1647, 0.3423, 0.9607], ["O", 0.276, 0.7683, 0.6428], ["Ba", 0.5208, 0.1515, 0.7392], ["Zn", 0.8099, 0.7699, 0.7781], ["Ba", 0.2536, 0.814, 0.6885], ["Zn", 0.3583, 0.9885, 0.5701], ["Zn", 0.8364, 0.4735, 0.9441], ["O", 0.2952, 0.8947, 0.8126], ["O", 0.5304, 0.3586, 0.72], ["N", 0.1731, 0.8316, 0.5591]]}, "definitions": "The barrier for holes is the channel's valence edge less the insulator's, and that for electrons is the insulator's conduction edge less the channel's. By our own rule, the glass's valence edge passes over one filled level for every 20 anions, which in oxides usually puts it 0.2 to 0.7 eV under the highest, and with nitrogen can put it further. Its conduction edge passes over up to as many empty levels that are spread over fewer than ten atoms.", "run_times": ["r²SCAN and HSE06 on the channel's crystal (4 atoms): 11 s on 16 vCPUs (Intel Xeon).", "melt, quench and vibrations of the glass with PET-MAD, 6 runs (111 atoms): 1,650 to 3,143 s each on 4 vCPUs (AMD EPYC).", "r²SCAN relaxation of the glass in the DFT code, 6 runs (111 atoms): 178 to 2,429 s each on 16 vCPUs (AMD EPYC, Intel Xeon).", "levels of the glass in the DFT code, once with HSE06 and twice with dielectric-dependent PBE0, 6 runs (111 atoms): 497 to 896 s each on 16 vCPUs (AMD EPYC).", "melt and quench of the insulator on the channel with PET-MAD, 10 runs (291 atoms): 720 to 1,824 s each on 16 vCPUs (AMD EPYC, Intel Xeon).", "r²SCAN relaxation of the stack in the DFT code, 10 runs (381 atoms): 644 to 1,978 s each on 16 vCPUs (AMD EPYC, Intel Xeon)."]}